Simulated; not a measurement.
{"formula": "La5Mg4Sn", "space_group": "P4/mmm", "property": "Bader charges", "method": {"name": "r²SCAN, with Bader's analysis of the density", "program": "our DFT code", "known_error": "In our tests on over 100 crystals, our DFT code's and VASP's mean charges of an element differed by 0.01 e in the median, and by about 0.3 e at most, in perchlorates, where our DFT code's match a calculation with all the electrons."}, "notes": ["Sites are numbered by element in the order of the structure's list, and are given only where an element's atoms differ by 0.05 e or more.", "A Bader charge is not an oxidation state: in a salt it's usually smaller, and in an alloy it also counts how the atoms share the space.", "Our own script averages the atoms' charges, and gives any maximum of the density on a bond between two like atoms of a non-metal or metalloid to those atoms.", "Electrons between the atoms, as in an electride, count as an atom's unless the density has a maximum there.", "The values leave out spin–orbit coupling."], "caution": "The crystal's structure or ground state is in some doubt; see the notes after the results.", "values": {"mean_charges_e": {"La": 0.81, "Mg": -0.62, "Sn": -1.55}, "charges_of_unlike_sites_e": {"La1": 0.64, "La2": 0.66, "La3": 1.03}, "mean_basin_volumes_Å3": {"La": 31.1, "Mg": 30.2, "Sn": 39.0}}, "structure": {"cell": {"a": 4.012, "c": 19.579}, "sites": [["La", "1a", 0, 0, 0], ["La", "2g", 0, 0, 0.2034], ["La", "2g", 0, 0, 0.4042], ["Mg", "2h", 0.5, 0.5, 0.1018], ["Mg", "2h", 0.5, 0.5, 0.2998], ["Sn", "1d", 0.5, 0.5, 0.5]], "relaxed_in": "r²SCAN", "starting_structure": "a calculated one from the Alexandria database"}, "ground_state": {"method": "r²SCAN", "program": "our DFT code", "energy_above_hull_meV_per_atom": 58, "magnetic_order": "ferrimagnetic", "kind_of_order_is_decided_in_this_method": false}, "notes_on_the_results": {"notes": ["The remaining notes are on the crystal's structure and ground state.", "Started from a learned potential's guess instead, DFT relaxes the crystal into another form, with space group P4/mmm and 31.53 Å³ per atom, which is 5 meV per atom lower.", "The magnetic order is undecided, since the lowest states are too close to rank with confidence. DFT often gives a metal weak moments that the real one lacks, so this one's may not be real."]}, "run_times": {"this_property": ["Our DFT code, r²SCAN single point with Bader charges (10 atoms, 288 k-points, spin-polarised): 32 s on 16 vCPUs (AMD EPYC)."]}}